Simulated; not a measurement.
{"formula": "K2Na3TlCl6", "space_group": "C2/m", "property": "band gap", "method": {"name": "HSE06, without phonons or spin–orbit coupling, but for the values that name the coupling", "program": "dft", "known_error": "In our tests on ten halides of Tl or Pb, HSE06 without spin–orbit coupling missed the measured gap by 0.3 eV on average, either way."}, "notes": ["The change that spin–orbit coupling makes to the gap is from HSE06 made self-consistent with it.", "In our tests on five halides of Tl or Pb, HSE06's gap with the coupling was 0.4 to 1.0 eV narrower than the measured one.", "Coordinates of k are in the reciprocal axes of the conventional cell."], "structure": {"cell": {"a": 18.413, "b": 4.137, "c": 8.487, "beta": 105.29}, "sites": [["K", "4i", 0.3346, 0, 0.1709], ["Na", "2a", 0, 0, 0], ["Na", "4i", 0.3335, 0, 0.6705], ["Tl", "2c", 0, 0, 0.5], ["Cl", "4i", 0.1611, 0, 0.0959], ["Cl", "4i", 0.1751, 0, 0.5656], ["Cl", "4i", 0.4924, 0, 0.7736]], "relaxed_in": "r²SCAN+rVV10", "starting_structure": "a calculated one from the Alexandria database"}, "values": {"band_gap_eV": 4.62, "gap_type": "indirect", "valence_top_at": "zone-boundary point k = (1, 0, −0.5)", "conduction_bottom_at": "zone-boundary point k = (0.5, 0.5, 0)", "least_direct_gap_eV": 5.02, "least_direct_gap_at": "zone-boundary point k = (0.5, 0.5, 0)", "band_gap_with_spin_orbit_eV": 4.38, "least_direct_gap_with_spin_orbit_eV": 4.76}, "ground_state": {"method": "r²SCAN+rVV10", "program": "dft", "energy_above_hull_meV_per_atom": 25, "band_gap_eV": 4.02, "band_gap_with_spin_orbit_eV": 3.77, "magnetic_order": "none"}, "run_times": {"this_property": ["HSE06 single point with band energies, 2 runs (12 atoms): 14 s (15 k-points, bands at 3 k-points) and 17 s (25 k-points, bands at 6 k-points) on 16 vCPUs (Intel Xeon).", "HSE06+SOC single point with band energies (12 atoms, 15 k-points, bands at 3 k-points): 93 s on 16 vCPUs (Intel Xeon).", "Together these used 33 vCPU-minutes."]}}